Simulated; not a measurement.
{"step": "CH2CHCH2* + O* → CH2CCH2* + OH*", "face": "Pt(111)", "about": "Part of a network of reactions for the thermal atomic layer deposition of Pt on itself. The slab was cut from the crystal at rev-vdW-DF2's lattice (a = 3.954 Å), and is 6.8 Å thick, with its lowest 50% of atoms held. In rev-vdW-DF2's tests of this slab with Cl, CO and an adatom, a finer k-mesh than the energies' moved an energy of adsorption by up to 0.02 eV (1.5%), a wider cell (where the site was the same) by 0.03 eV (1.7%), and more held layers by 0.04 eV (2.7%), where the percentages are of those energies' mean size.", "method": "Plane-wave PAW DFT in our DFT code. rev-vdW-DF2 made the structures and vibrations, from starts that learned potentials proposed, and r²SCAN+rVV10, optB88-vdW and RPBE are single points on those structures. optB88-vdW is close kin to rev-vdW-DF2, so their agreement shows little, and RPBE has no dispersion, so it binds large fragments too weakly. A star marks what is adsorbed. Each fragment is alone in its cell on a clean face, where a film that grows is crowded and rough. Energies are electronic, with no zero-point energy unless they say so. The slab is Pt76, with its lowest 38 atoms held, in a cell of 1.29 nm² by 22.5 Å, with a dipole correction. Its k-mesh is 2×2 shifted for structures and 3×3 shifted for energies, which are extrapolated from a Gaussian smearing of 0.2 eV. Each energy had a search for lower electronic states. rev-vdW-DF2's also tested for a magnet, and the other methods have spin only where it found one. Wavenumbers are with the slab held still, so by the reduced mass the stretch of a bond to one of its atoms is too low, by up to about half where that atom is much the lighter. Reactants and products are each at their lowest found, and apart, from runs that aren't among those timed here. Atoms count as bonded within 1.22 times the sum of their covalent radii plus 0.1 Å, and hollows of different stacking aren't told apart.", "search": "The learned potential PET-MAD began 18 scans and 40 guesses with the bonds half made, and refined the lowest, which it also tried at 24 other places. Another learned potential climbed from 32 copies of the lowest tops. DFT tried 3 of the lowest paths, and a lower one may exist. Moves between sites and conformers are taken to be faster than the step. One calculator jumped between all these structures, which is the likely cause of any warning on its trajectory's energy.", "known_errors": ["Against 15 barriers of small molecules on Ru, Rh, Ir and NiAl, derived from measurements (three are those of functionals that match molecular beams, one of them RPBE), the mean absolute error was 0.41 eV (46% of the mean size) in rev-vdW-DF2, 0.50 (55%) in r²SCAN+rVV10, 0.35 (39%) in optB88-vdW and 0.16 (18%) in RPBE. On average rev-vdW-DF2 put the 7 from the gas 0.56 eV (77%) too low, the 5 splittings on the surface 0.29 eV (31%) too low and the 3 recombinations 0.28 eV (22%) too high. In rev-vdW-DF2, 29 differences between them of over 0.2 eV (0.87 on average) were 58% off, and 86% had the right sign. So rev-vdW-DF2 missed our pass mark (0.2 eV and 25%, with differences under 50% off and 85% right in sign). RPBE met it. Trends between faces are barely tested. No measured case had a halogen, a precursor or a large ligand, or was on Mo or a silicide.", "A random 162 steps were searched again on PET-MAD alone, about three times as hard and from another seed. In rev-vdW-DF2 its top was over 0.1 eV lower (about 14% of a typical barrier) in 24, and that much higher in 11. Only 10 of the lower ones were converged saddles that lead to the products, and those were at most 0.5 eV lower.", "As a test of the program alone, VASP made r²SCAN+rVV10 single points on the same structures for 1099 steps of smaller fragments without spin. Its barriers differed from our DFT code's by a mean 0.004 eV (0.6% of their mean size), and by at most 0.03."], "outcome": "The top is a saddle that was converged on DFT's forces, with a negative curvature along its mode. DFT relaxations from its two sides gave the structures before and after it. Those could stop at 0.05 eV/Å, so either may be a shelf and no true minimum.", "top_above_the_reactants_eV": {"rev-vdW-DF2": 1.59, "r²SCAN+rVV10": 1.71, "optB88-vdW": 1.65, "RPBE": 1.64, "range": "0.12 eV, 7% of their mean size (0.12 eV without RPBE)"}, "reaction_energy_eV": {"rev-vdW-DF2": 0.23, "r²SCAN+rVV10": 0.19, "optB88-vdW": 0.28, "RPBE": 0.21, "range": "0.09 eV, 40% of their mean size (0.09 eV without RPBE)", "signs": "agree"}, "rates": {"about": "By transition-state theory, at kT/h over the highest in free energy of the top and the two sides, with no tunnelling, diffusion or count of equivalent paths. Where two fragments meet, a constant is per site, and is to be multiplied by both coverages. The adsorbate's atoms vibrate harmonically on a rigid slab, with imaginary modes and those under 50 cm⁻¹ raised to that, which understates the entropy of what is loosely bound.", "°C": [200, 300, 400], "forward": {"rev-vdW-DF2_zero_point_change_to_the_top_eV": -0.16, "rev-vdW-DF2_prefactor_over_the_top_at_300_°C_per_s": "1.4e+13", "log10_rate_constant_per_s": {"rev-vdW-DF2": [-2.2, 0.6, 2.5], "r²SCAN+rVV10": [-3.5, -0.6, 1.5], "optB88-vdW": [-2.9, 0.0, 2.0], "RPBE": [-2.7, 0.1, 2.1], "range": [1.3, 1.2, 1.0], "range_without_RPBE": [1.3, 1.2, 1.0]}}, "backward": {"rev-vdW-DF2_zero_point_change_to_the_top_eV": -0.14, "rev-vdW-DF2_prefactor_over_the_top_at_300_°C_per_s": "5.0e+12", "log10_rate_constant_per_s": {"rev-vdW-DF2": [-0.4, 1.9, 3.6], "r²SCAN+rVV10": [-2.1, 0.5, 2.4], "optB88-vdW": [-0.5, 1.8, 3.5], "RPBE": [-1.1, 1.3, 3.0], "range": [1.7, 1.4, 1.2], "range_without_RPBE": [1.7, 1.4, 1.2]}}}, "in_rev-vdW-DF2": {"apart": {"CH2CHCH2*": "C to 1 Pt (×3)", "O*": "O to 3 Pt", "CH2CCH2*": "C to 1 Pt (×2); C to 2 Pt", "OH*": "O to 2 Pt"}, "along_the_path": {"before": {"eV_against_the_top_on_the_structures_mesh": -1.5, "parting_C4–H5_Å": 1.09, "forming_H5–O9_Å": 2.37, "bonded": "C to 1 Pt (×3); O to 3 Pt"}, "top": {"eV_against_the_top_on_the_structures_mesh": 0.0, "parting_C4–H5_Å": 1.41, "forming_H5–O9_Å": 1.35, "bonded": "C to 1 Pt (×2); C to 2 Pt; O to 2 Pt"}, "after": {"eV_against_the_top_on_the_structures_mesh": -1.19, "parting_C4–H5_Å": 2.67, "forming_H5–O9_Å": 0.98, "bonded": "C to 1 Pt (×2); C to 2 Pt; O to 2 Pt"}}, "at_the_top": {"bonds_to_the_slab_Å": {"C1–Pt(s)": [2.13], "C4–Pt(s)": [2.23, 2.47], "C6–Pt(s)": [2.11], "O9–Pt(s)": [2.05, 2.08]}, "own_bonds_Å": {"C1–H2": 1.1, "C1–H3": 1.1, "C1–C4": 1.47, "C4–C6": 1.45, "C6–H7": 1.1, "C6–H8": 1.09}, "bader_charge_e": -0.54, "bader_charges_e": {"C1": -0.05, "H2": 0.04, "H3": 0.06, "C4": -0.23, "H5": 0.37, "C6": -0.06, "H7": 0.05, "H8": 0.07, "O9": -0.78}, "work_function_eV": {"clean": 5.95, "with_it": 5.45}, "d_band_centre_of_the_bonded_atoms_when_clean_eV": -2.18, "largest_move_of_a_slab_atom_Å": 0.18, "wavenumbers_cm-1": "1660i 108 164 215 314 342 355 418 442 464 539 738 770 921 956 987 1005 1084 1176 1210 1313 1410 1434 2956 2981 3041 3072", "structure_Å": "C1 0.00 0.00 2.10; H2 -0.89 -0.12 2.73; H3 0.61 0.87 2.38; C4 0.74 -1.24 1.83; H5 2.08 -1.67 1.77; C6 0.05 -2.48 2.14; H7 -0.87 -2.38 2.73; H8 0.65 -3.35 2.40; O9 3.07 -2.56 1.51; Pt(s) -0.73 0.37 0.13; Pt(s) -0.40 -2.56 0.08; Pt(s) 1.81 -0.69 -0.06; Pt(s) 2.24 -3.73 0.03; Pt(s) 4.47 -1.93 0.11"}}, "run_times": ["a search for a fragment's poses with the learned potential PET-MAD (84 atoms): 366 s on 16 vCPUs (Intel Xeon).", "a search for a step's saddles with the learned potential PET-MAD (85 atoms): 2,265 s on 16 vCPUs (Intel Xeon).", "rev-vdW-DF2 search for a saddle and its ends in our DFT code, with the learned potential PET-MAD choosing the steps (85 atoms): 1,376 s on 16 vCPUs (Intel Xeon).", "rev-vdW-DF2 relaxation of a slab in our DFT code (76 atoms): 85 s on 16 vCPUs (Intel Xeon).", "rev-vdW-DF2 single point on a slab in our DFT code, with a search for lower electronic states, 3 runs (76 to 85 atoms): 46 to 645 s each on 16 vCPUs (AMD EPYC, Intel Xeon).", "r²SCAN+rVV10 single point on a slab in our DFT code, with a search for lower electronic states, 2 runs (76 to 85 atoms): 208 to 422 s each on 16 vCPUs (AMD EPYC, Intel Xeon).", "optB88-vdW single point on a slab in our DFT code, with a search for lower electronic states, 2 runs (76 to 85 atoms): 71 to 250 s each on 16 vCPUs (AMD EPYC, Intel Xeon).", "RPBE single point on a slab in our DFT code, with a search for lower electronic states, 2 runs (76 to 85 atoms): 78 to 85 s each on 16 vCPUs (AMD EPYC).", "searches for saddles and their ends with a learned potential, and not DFT (85 atoms): 17 s on one shared H100.", "rev-vdW-DF2 force constants of an adsorbate by finite differences in our DFT code, 2 runs (85 atoms): 501 to 1,296 s each on 16 vCPUs (AMD EPYC, Intel Xeon)."]}